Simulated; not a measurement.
{"formula": "LiPaPN", "space_group": "P4/nmm", "property": "spin–orbit splittings at the band edges", "method": {"name": "r²SCAN with spin–orbit coupling", "program": "dft", "known_error": "In our tests on 11 semiconductors with no atom heavier than tellurium, r²SCAN's split-off energies were typically 5% under the measured ones (in Carrier and Wei, arXiv:cond-mat/0403409), while its gaps are usually too narrow, and its spin splittings have had only one test against measurement (Sakano et al., arXiv:1205.3005)."}, "notes": ["The bands, and so the gap, were made self-consistent with spin–orbit coupling, with no atom moved.", "The crystal has an inversion, which with time reversal keeps every level twofold, so no band's spins are split.", "The remaining notes are on the crystal's structure and ground state.", "Few compounds of Pa have been made, so a missing competing phase is likelier than usual.", "The ground state's two gaps alone don't show whether spin–orbit coupling has inverted the bands."], "caution": "Some of these results are doubtful; see the notes after them.", "structure": {"origin_choice": 2, "cell": {"a": 3.821, "c": 8.618}, "sites": [["Li", "2a", 0.75, 0.25, 0], ["Pa", "2c", 0.25, 0.25, 0.3572], ["P", "2c", 0.25, 0.25, 0.811], ["N", "2b", 0.75, 0.25, 0.5]], "relaxed_in": "r²SCAN", "starting_structure": "a calculated one from the Alexandria database"}, "values": {"r²SCAN_gap_without_the_coupling_eV": 0.29, "r²SCAN_gap_with_the_coupling_eV": 0.21, "valence_top_at": "Γ", "conduction_bottom_at": "Z", "valence_spin_splitting_meV": 0, "valence_spin_splitting_coefficient_α_eV_Å": 0, "conduction_spin_splitting_meV": 0, "conduction_spin_splitting_coefficient_α_eV_Å": 0}, "ground_state": {"method": "r²SCAN", "program": "dft", "energy_above_hull_meV_per_atom": 0, "magnetic_order": "none"}, "notes_on_the_results": {"notes": ["In so narrow a gap the coupling may have inverted the bands, which this calculation doesn't check.", "Without the coupling, neither edge is a threefold level that lies clear of the other bands, so no split-off energy is given.", "The remaining notes are on the crystal's structure and ground state.", "In r²SCAN, a gap as narrow as this crystal's is often half the real one, or less."]}, "run_times": {"this_property": ["r²SCAN+SOC single point with band energies (8 atoms, 128 k-points, with a search for the band edges over many further k-points): 9 s on 16 vCPUs (AMD EPYC)."]}}